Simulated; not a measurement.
{"material": "amorphous Si₄₉Te₅₁", "nominal_atomic_percent": {"Si": 49.0, "Te": 51.0}, "how_its_cells_were_made": "A learned potential (a NEP) cooled 6 melts of about 100 atoms (starting temperature 1200 K) at 0.7 K/ps, under 0.3 GPa, and another, PET-MAD, annealed them. VASP, in r²SCAN+rVV10 without spin, then relaxed each glass's atoms and volume at 0 K. The melts were cooled under a load, which was chosen to bring six trial glasses near their measured densities. So fast a quench leaves more disorder than a real glass has, and the composition may really crystallise or unmix.", "cell": "Number 5 of 6. One cell's values scatter about the glass's.", "atoms_in_the_cell": {"Si": 49, "Te": 51}, "structure": {"method": "A learned potential's quench, last relaxed in r²SCAN+rVV10 by our DFT code.", "cubic_cell_side_angstrom": 14.81, "positions_angstrom": {"Si": [[13.8, 9.57, 11.81], [13.73, 13.03, 4.78], [1.02, 7.35, 14.0], [13.19, 14.13, 6.84], [8.68, 7.78, 2.18], [4.28, 3.37, 12.14], [2.62, 8.09, 10.7], [9.1, 11.85, 14.0], [11.37, 9.61, 4.34], [12.23, 7.07, 6.64], [10.38, 6.15, 2.32], [2.58, 3.07, 10.5], [12.89, 10.46, 8.35], [4.09, 5.48, 13.12], [2.15, 6.37, 12.21], [3.78, 5.53, 0.64], [11.93, 3.27, 4.63], [13.57, 6.61, 4.8], [1.16, 11.5, 13.65], [6.19, 12.07, 3.85], [9.27, 1.12, 14.42], [7.28, 2.45, 14.13], [6.94, 4.7, 2.19], [12.71, 2.27, 14.67], [9.08, 9.33, 3.85], [11.59, 9.34, 6.7], [7.82, 6.61, 13.45], [0.7, 7.82, 7.55], [7.64, 9.17, 5.71], [2.36, 0.87, 8.04], [0.35, 10.0, 8.27], [0.98, 9.79, 10.53], [4.13, 13.1, 0.81], [4.63, 0.19, 2.09], [6.52, 2.67, 11.9], [10.47, 0.38, 12.52], [8.39, 1.26, 9.3], [7.96, 4.64, 0.05], [10.27, 4.51, 0.6], [4.82, 3.81, 1.87], [5.71, 6.95, 12.34], [11.48, 1.45, 3.19], [6.68, 6.86, 2.92], [7.56, 4.35, 10.54], [11.06, 0.36, 6.65], [10.74, 2.25, 1.1], [5.24, 1.91, 0.57], [10.2, 4.79, 4.2], [8.48, 8.53, 14.76]], "Te": [[1.28, 5.71, 1.13], [1.77, 9.51, 0.28], [13.46, 7.47, 13.18], [12.35, 11.6, 3.12], [0.92, 7.85, 5.0], [9.24, 9.6, 7.67], [14.22, 4.27, 4.31], [9.7, 12.89, 11.76], [11.39, 2.82, 7.04], [12.83, 12.89, 9.01], [5.95, 11.03, 6.13], [4.3, 11.19, 2.49], [0.67, 4.48, 11.43], [2.99, 7.19, 8.34], [10.65, 9.82, 14.39], [0.02, 2.18, 1.23], [4.11, 14.32, 7.05], [9.36, 5.93, 11.53], [2.58, 1.0, 3.36], [1.2, 12.03, 4.74], [5.48, 13.3, 13.58], [3.01, 3.34, 8.03], [12.96, 0.41, 13.02], [9.33, 13.77, 0.87], [4.97, 7.71, 1.24], [8.53, 11.6, 3.07], [9.99, 14.74, 4.44], [3.26, 1.76, 13.8], [12.44, 7.74, 2.74], [8.16, 3.28, 3.89], [9.86, 6.26, 6.23], [13.51, 11.65, 13.21], [1.61, 13.4, 0.42], [6.24, 7.03, 5.41], [10.36, 2.05, 10.64], [7.8, 3.46, 8.21], [5.86, 6.1, 9.97], [9.05, 14.12, 7.87], [11.88, 4.34, 13.46], [13.78, 6.12, 8.38], [0.08, 1.18, 6.8], [3.89, 3.3, 4.15], [6.91, 10.56, 14.25], [4.61, 9.22, 11.86], [6.39, 0.51, 10.61], [1.92, 11.94, 7.4], [2.23, 11.84, 11.37], [6.36, 14.6, 3.84], [13.47, 14.79, 2.53], [1.85, 0.66, 10.54], [11.76, 9.36, 10.34]]}}, "density": {"method": "The volume that VASP's r²SCAN+rVV10 gave after the learned potential's quench.", "known_error": "It was about 4% under the measured density in 32 chalcogenide glasses and films.", "g_per_cm3": 4.03}, "thermal_conductivity": {"method": "Calculated by the harmonic theory of Allen and Feldman, in r²SCAN+rVV10 without spin, by our plane-wave PAW DFT code. That relaxed the cell's atoms again at its volume, to 0.003 eV/Å, and found its force constants by perturbation theory, at 300 eV and Γ. They were interpolated to 4×4×4 wavevectors. The long-ranged forces of the Born charges are left out in this cell, where the filled and empty levels at that k-point, which may be a defect's, lie within 0.5 eV, and the levels there are smeared by 0.05 eV. A mode's diffusivity sums its couplings to the others by the heat flux, and we gave that sum's delta function a Gaussian's standard deviation of 0.49 meV, which is four spacings of the lower half of the modes. The modes have Bose–Einstein statistics, and the structure is frozen at every temperature. Anharmonicity, the long free paths of sound waves, any electrons' heat and a film's interfaces are left out.", "known_error": "It usually reads low, and it failed its check on changes. For about 35 chalcogenide glasses and films at room temperature, it gave a median of about 0.75 of the measured value, and 0.6 to 1.15 for eight in ten. Most bulk selenides read about 0.7, as did Ge₂Sb₂Te₅, the best-measured film, while one laboratory's films and two Te-rich glasses mostly read high. It followed the changes among bulk Ge–Ga–Se glasses, but among like tellurides it did worse than assuming none. Other temperatures are unchecked, and many such glasses soften or crystallise below 600 K.", "at_300_k_w_per_m_k": 0.135, "along_x_y_and_z_at_300_k_w_per_m_k": [0.136, 0.15, 0.12], "by_temperature_w_per_m_k": {"100 K": 0.114, "150 K": 0.124, "200 K": 0.13, "250 K": 0.133, "300 K": 0.135, "400 K": 0.138, "500 K": 0.139, "600 K": 0.14}}, "run_times": ["r²SCAN+rVV10 relaxation, perturbation theory and Allen–Feldman sums in our DFT code (100 atoms): 799 s on 16 vCPUs (AMD EPYC)."]}